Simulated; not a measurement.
{"film": "Cu", "face": "Cu(111)", "precursor": "Cu(P(CH3)3)(acac)", "co_reactants": ["NH3"], "abbreviations": {"Hacac": "acetylacetone (enol), C5H8O2", "acac": "acetylacetonate, C5H7O2"}, "about": "A calculated cycle of thermal atomic layer deposition (ALD), in growth on one face of the film itself, so it says nothing of nucleation on another material. Its values are calculated, and use a measurement only where they say so. The precursor and the process may never have been tried, and volatility wasn't calculated. * marks an adsorbed species, (g) a gas and (s) a solid. Formulas show which atoms are joined, and no multiple bonds.", "caveat": "In rev-vdW-DF2's tests of this slab with Cl, CO and an adatom, a finer k-mesh than the energies' moved an energy of adsorption by up to 0.02 eV (1.4%), a wider cell (where the site was the same) by 0.03 eV (2.2%), and more held layers by 0.04 eV (3.0%), where the percentages are of those energies' mean size.", "series": ["Thermal ALD on Cu(111) with NH3, in which the metal's precursor changes", "Thermal ALD on Cu(111) from Cu(P(CH3)3)(acac), in which the co-reactant changes", "Thermal ALD from Cu(P(CH3)3)(acac) and NH3, in which the film or its face changes"], "conditions": "Cu(P(CH3)3)(acac) at 10 Pa for 2 s, then NH3 at 100 Pa for 10 s, each followed by 5 s in vacuum.", "method": {"slab": "The slab was cut from the crystal at rev-vdW-DF2's lattice (a = 3.608 Å), and is 6.2 Å thick, with its lowest 50% of atoms held.", "dft": "Plane-wave PAW DFT in our DFT code. Each adsorbed fragment and each step was calculated alone on a slab about 11 to 14 Å wide. Learned potentials proposed poses and paths, and rev-vdW-DF2 gave the structures and the adsorbates' harmonic vibrations. r²SCAN+rVV10, optB88-vdW and RPBE are single points on those. optB88-vdW is close kin to rev-vdW-DF2, so their agreement shows little. RPBE has no dispersion, and can leave a molecule unbound on those structures, which acts as a false barrier to its landing, so its kinetics means little for bulky precursors.", "network": "The steps were listed by rule: the loss of each ligand, the scissions of small fragments, chosen transfers of H and of ligands, and the ways to volatile products. A step outside that list may be faster. A metal complex or silane that any of our cycles doses is taken only in the pose in which it lands, even where a step makes it on the face. Some have a form that is lower by 0.2 to about 2 eV, so such a step can be far too slow. A larger ligand breaks down only by the one or two routes that a rough search with the learned potential PET-MAD found easiest, and takes H in one order. That choice matters: for one Ru precursor, adding other cycles' carbon fragments cut the growth 7 to 600 times, and the precursor's own deposition thousands of times.", "rates": "Harmonic transition-state theory, on the adsorbates' own modes less a saddle's lowest, with those under 50 cm⁻¹ raised to that, and ideal gases with their full entropy. There's no tunnelling, and equivalent paths count once. Diffusion and a molecule's landing in its adsorbed state are assumed to have no barrier. An atom joins or leaves a solid, with no barrier, as a bare adatom. On a flat face a lone one usually lies well above the solid, so the last ligand may leave more easily at a real step or island. A metal atom can also do so with one of the face's O, as at a kink, and in a further run with one halogen. Either can give etching, which may or may not be real. Where DFT's layers of a compound film's own elements, or of Al or Zn, gather into islands, atoms also pass straight between those and the solids, which can speed etching as well as growth, though a step's values are a lone adatom's. Other atoms first have to leave theirs.", "simulation": "Our own mean-field rate equations, with 15 sites a nm² and nothing fitted to measurements, ran from the clean face for up to 100 cycles. Residues can go on building up for thousands, so even a growth that isn't marked as still changing may later fall, or stop. By-products never return, one with a metal, Si or B but no C or H leaves no faster than its vapour pressure in that functional allows (where it isn't also a reactant, and the calculated solids and 100 Pa of O2 can make it up; RPBE's is often many powers of ten above the others', and can give false etching), and the face keeps its structure. In a cycle, residues stay on top and block the face, and a solid that their chemical potentials favour is only noted. The precursor was also run by itself, on the steps that all its cycles on this face share, and once more with its metal's carbides, nitrides, oxides and phosphides free to grow and one atomic layer of the film within reach. Any carbon of its own can also become graphite, with no barrier, in a third such run, and in no other. In those three its own O, and its N except on a nitride, are crowded as its other fragments are. No other solid has a surface of its own, so the model can miss the growth of an oxide that ends a real window. The cycles ended sooner only where they repeated exactly, or were very slow to integrate. Any others are marked as still changing if their deposit varied by over 5% plus 0.005 atoms a nm² in the last 30, unless they swing. A swing's mean can depend on the time steps. Bare foreign adatoms that are under 1e-20 a site name no solid, unless the face also holds islands of them, or bare carbon chains.", "crowding": "A fragment's binding weakens as in DFT's layers of it, or of one with the same two or more atoms other than H, and steeply beyond the densest, which a small cell can make too sharp for a large ligand. Any other, and NH3, is raised by the layer's spreading pressure times its van der Waals footprint, and if it's volatile by at most its binding. Any attraction in DFT's layers is left out, unless single atoms gather into islands. A gas with a calculated vapour pressure counts as volatile above 1e-4 Pa, a sharp switch that can itself start or stop the growth. Only this cycle's own layers lend their curves, so another cycle on this face may crowd the same fragment differently. A molecule that may lie on top of the layer takes almost no room, so one that evaporates slowly can pile up past a layer. A metal complex's saddle is raised as its reactants are, and any other by the mean of its two sides. There are no hydrogen bonds between unlike species, so NH3 and H2O are hindered too much. In 5678 of our rev-vdW-DF2 calculations of a fragment or a saddle in a layer of another, made after this rule was chosen, the mean rise was 0.52 eV, and 0.80 eV by this rule, whose mean error was 0.50 eV (77% of the rises' mean size). 40% of those layers were of O, CO, Cl or F, and 75% on pure metals. A full layer can jam, since a step's products need their whole size in it, which can give a false lack of growth. Growth can be very sensitive to those sizes: making one residue 7% smaller cut one cycle's a hundredfold, and giving fragments that differ only in H their own sizes, in place of one, moved some onsets by over 200 K, in several functionals alike. The model also assumes that H crowds only H, that bare metal atoms crowd only each other, that a co-reactant's own O, N, halogen, Si, B, Al or Zn species crowd only each other (but for O beside a halide or oxide precursor), and that all the rest crowd each other. In DFT's layers those groups do crowd each other. The assumption stands in for a real layer's defects and for reactions on top of it, so the groups' amounts can add up to more than a real face holds. One further run has a single group. Where a layer was calculated in two cells, and its lone fragment binds more strongly in the wider one than in the narrower, that gain is left out, as is any smaller repulsion."}, "checks_against_measurements": ["This model missed our pass mark against published processes (70% of each outcome right, and temperatures within 50 K, better than guessing their median and 75% in order). So did an earlier version, whose cases guided its changes. It ran at its own doses, on flat faces, and is fitted to no case, but wasn't built blind to any. Growth counted, self-limited or not, at any temperature that the paper tried, unless one foreign solid stayed favoured. The figures are rev-vdW-DF2's. Its new cases are too few for a pass. Of 6 processes that grew the metal, it grew it in 3, but all of those are just old cases with one more dose. In 6 that grew an oxide or a nitride, it grew no metal, but nothing else either. For 7 precursors, its temperatures of decomposition were a mean 219 K from the published ones (42% of the absolute temperature; +162 K with its sign), or 120 K (23%; +40 K) if their carbon can become graphite, against 85 K for guessing their median. Many of the published ones are only upper bounds, and one is disputed. On the old cases, which are no test of the changes, it grew the metal in 19 of the 24 that did (RPBE in 4, and rev-vdW-DF2 in 2 if every adsorbate crowds every other), and wrongly in 3 of the 11 that didn't. It was off by 78 K (16%; +58 K) in 18 lowest reported temperatures of growth, against 47 K for guessing, and by 267 K (50%; +255 K) in 8 of decomposition, or 126 K (24%; +37 K) with graphite, against 86 K. Temperatures outside 50 to 650 °C count as those ends, and without graphite 9 of the 15 precursors didn't decompose below 650 °C. Most of the processes that grew the metal burn the ligands of Ru, Rh or Ir, and none confirms the model's growth from a chloride, or of a silicide or an aluminide.", "The model also missed our pass mark on published processes for Co, Cu, Ni, Pt, W and four nitrides, with no silicide or aluminide among them. They were listed beforehand, but the model was then changed after runs on closely related cycles, and a few weren't calculated. In rev-vdW-DF2 it grew the metal in 13 of 15 that did (7 if every adsorbate crowds every other, and 4 in RPBE), though two of those were only a Cu precursor's own decomposition. The count stayed at 13 until more of nitrogen's steps were added, which made it 14, but that came after these results had been seen, so the gain is no test. It grew the metal in just 2 of 12 more that had been set aside as poorer tests. It grew a conducting nitride in 2 of 10 that did, and only from 450 °C. Of 28 that gave an oxide, another nitride or nothing, it wrongly grew the conductor in 11 (4 with that crowding), and nothing in 14. With O₂ or O₃ as the only co-reactant, all 12 processes of Co, Cu, Ni and W really gave oxides, but it gave the metal in 7. It was off by a mean 122 K (23% of the absolute temperature; +89 K with its sign) in 11 lowest reported temperatures of growth, most of all on the nitrides, against 79 K for guessing their median. In 11 temperatures of decomposition, many only bounds and none on Cu or Ni, it was off by 264 K (51%; +264 K), or 135 K (26%; +84 K) with graphite, against 66 K. Those figures count as 650 °C the 2 that didn't grow below that, and the 7 that didn't decompose (1 with graphite).", "Against the tabulated enthalpies of 26 whole reactions of 12 precursors (halides, carbonyls and RuO₄), for each molecule of precursor, the mean absolute error was 1.57 eV (47% of the mean size) in rev-vdW-DF2, 1.59 (47%) in r²SCAN+rVV10, 1.94 (57%) in optB88-vdW and 1.76 (52%) in RPBE. Every one was too far uphill in every method, so the methods' spread doesn't show this error. VASP repeated three of them in all but RPBE, and was a further 0.05 to 0.36 eV uphill (2% to 13% of the error). In rev-vdW-DF2, 93 differences between them of over 0.3 eV (5.1 on average) were 15% off, and 95% had the right sign. So rev-vdW-DF2 missed our pass mark (0.5 eV and 15%). For 3 that burn two precursors' ligands, the mean absolute error was 5.53 eV (8.9% of the mean size) in rev-vdW-DF2, 4.46 (7.1%) in r²SCAN+rVV10, 5.67 (9.1%) in optB88-vdW and 4.88 (7.8%) in RPBE. So rev-vdW-DF2 missed our pass mark (the same).", "Against 15 barriers of small molecules on Ru, Rh, Ir and NiAl, derived from measurements (three are those of functionals that match molecular beams, one of them RPBE), the mean absolute error was 0.41 eV (46% of the mean size) in rev-vdW-DF2, 0.50 (55%) in r²SCAN+rVV10, 0.35 (39%) in optB88-vdW and 0.16 (18%) in RPBE. On average rev-vdW-DF2 put the 7 from the gas 0.56 eV (77%) too low, the 5 splittings on the surface 0.29 eV (31%) too low and the 3 recombinations 0.28 eV (22%) too high. In rev-vdW-DF2, 29 differences between them of over 0.2 eV (0.87 on average) were 58% off, and 86% had the right sign. So rev-vdW-DF2 missed our pass mark (0.2 eV and 25%, with differences under 50% off and 85% right in sign). RPBE met it. Trends between faces are barely tested. No measured case had a halogen, a precursor or a large ligand, or was on Mo or a silicide.", "Against 9 binding energies of H, O and small molecules on Ru, Rh and Ir, derived from measurements, the mean absolute error was 0.33 eV (29% of the mean size) in rev-vdW-DF2, 0.49 (43%) in r²SCAN+rVV10, 0.33 (29%) in optB88-vdW and 0.29 (25%) in RPBE. In rev-vdW-DF2, all of them were too strong. RPBE's error is mostly that of NH₃ and two alkanes, which it binds too weakly or not at all. In rev-vdW-DF2, 7 differences between them of over 0.2 eV (0.61 on average) were 25% off, and 100% had the right sign. So rev-vdW-DF2 missed our pass mark (0.2 eV and 25%, with differences under 50% off and 85% right in sign). Trends between faces are barely tested. No measured case had a halogen, a precursor or a large ligand, or was on Mo or a compound."], "this_network": {"fragments": 75, "steps": {"with a saddle": 110, "with an estimated top": 2}, "layers": 19}, "how_steps_are_given": "Each functional's list is the reaction energy and the barrier (electronic, in eV), and log10 of the rate constant per second at 200, 300 and 400 °C. All are for the bare face, and count from reactants that lie apart, so crowding changes them. A rate is the constant times each reactant's coverage, and a landing's is for one site at its dose's pressure. The bonds and the prefactor are rev-vdW-DF2's, and the prefactor goes with the electronic barrier at 300 °C. The lists of fastest steps rank only scissions, chosen transfers and desorption, and not additions or most other reverse steps, which may be faster.", "cycle": {"simulation": "rev-vdW-DF2's at 200 °C", "outcome": "self-limited growth, with solid C favoured", "its last cycle's balance for each Cu atom, to two figures, without traces but with side reactions, which an endless supply of gas can make huge": "2 Cu(P(CH3)3)(acac)(g) → Cu(s) + 0.99 Cu(acac)2(g) + 2 P(CH3)3(g)", "route": "One closed route along that cycle's net flows, for one unit of Cu. Others run beside it, so its net reaction needn't be the balance. On balance this route takes up no NH3.", "net": {"reaction": "2 Cu(P(CH3)3)(acac)(g) → Cu(s) + Cu(acac)2(g) + 2 P(CH3)3(g)", "electronic energy, and free energy at 200, 300 and 400 °C with each gas at 1 bar, in eV": {"rev-vdW-DF2": [0.54, -0.07, -0.18, -0.28], "r²SCAN+rVV10": [0.28, -0.33, -0.44, -0.55], "optB88-vdW": [0.55, -0.06, -0.17, -0.28], "RPBE": [0.63, 0.02, -0.09, -0.19]}, "agreement": "The functionals agree on the sign at 300 °C, where they differ by up to 0.35 eV, or 159% of its mean size.", "by_other_methods": {"about": "Enthalpy at 298 K, partly from measurement. The gases and the solid's free atoms are in each method, in Gaussians, with rev-vdW-DF2's vibrations. The atoms condense by their elements' measured enthalpies of sublimation (CRC Handbook, 2000), and a compound forms from its elements in rev-vdW-DF2. It has no spin–orbit coupling, whose lowering of a heavy atom would put deposition further downhill. No rate or simulation uses it. Against the tabulated enthalpies of 12 reductions of gaseous halides and oxides by H₂, the mean absolute error was 0.46 eV (20% of the mean size) in ωB97M-V, 0.55 (23%) in ωB97M(2) and 0.35 (15%) in CCSD(T). So ωB97M-V missed our pass mark (0.5 eV and 15%). On the 26 reactions by which the slabs' methods were checked, the mean absolute error was 0.72 eV (21% of the mean size) in ωB97M-V, 0.85 (25%) in ωB97M(2) and 0.32 (9.4%) in CCSD(T). On the 3 that burn ligands, the mean absolute error was 1.68 eV (2.7% of the mean size) in ωB97M-V, 1.68 (2.7%) in ωB97M(2) and 0.32 (2.1%) in CCSD(T) (on the 1 that gave a value). No scored case had Rh or Ir.", "enthalpy_at_25_°C_eV": {"ωB97M-V": 0.35, "ωB97M(2)": 1.18}}}, "doses": [{"dose": "Cu(P(CH3)3)(acac)", "sum": "2 Cu(P(CH3)3)(acac)(g) → Cu(s) + Cu(acac)2(g) + 2 P(CH3)3(g)", "steps": [{"step": "Cu(P(CH3)3)(acac)(g) → Cu(P(CH3)3)(acac)*", "times": "2", "rev-vdW-DF2": [-1.8, 0.0, 3.7, 3.7, 3.6], "r²SCAN+rVV10": [-2.34, 0.0, 3.7, 3.7, 3.6], "optB88-vdW": [-2.01, 0.0, 3.7, 3.7, 3.6], "RPBE": [0.26, 0.26, -4.7, -4.1, -3.6]}, {"step": "Cu(P(CH3)3)(acac)* → Cu(acac)* + P(CH3)3*", "times": "2", "rev-vdW-DF2": [-0.07, 0.37, 8.0, 8.7, 9.2], "r²SCAN+rVV10": [-0.1, 0.32, 8.6, 9.2, 9.6], "optB88-vdW": [0.0, 0.39, 7.8, 8.6, 9.1], "RPBE": [-0.36, 0.61, 5.4, 6.6, 7.4], "bonds_at_the_saddle": "Cu–P 2.53 Å", "log10_prefactor": 12.0}, {"step": "Cu(acac)* → Cu* + acac*", "rev-vdW-DF2": [0.57, 0.67, 5.7, 7.0, 7.8], "r²SCAN+rVV10": [0.52, 0.65, 5.9, 7.1, 7.9], "optB88-vdW": [0.53, 0.62, 6.3, 7.4, 8.2], "RPBE": [0.96, 1.08, 1.3, 3.3, 4.7], "bonds_at_the_saddle": "Cu–O 2.54 Å", "log10_prefactor": 12.8}, {"step": "Cu(acac)* + acac* → Cu(acac)2*", "rev-vdW-DF2": [0.04, 0.14, 10.9, 11.1, 11.3], "r²SCAN+rVV10": [0.05, 0.14, 10.8, 11.1, 11.3], "optB88-vdW": [-0.02, 0.09, 11.4, 11.6, 11.7], "RPBE": [0.54, 0.54, 7.2, 8.2, 9.0], "bonds_at_the_saddle": "Cu–O 2.41 Å", "log10_prefactor": 12.4}, {"step": "Cu(acac)2* → Cu(acac)2(g)", "rev-vdW-DF2": [1.55, 1.55, 1.6, 4.4, 6.4], "r²SCAN+rVV10": [2.0, 2.0, -3.2, 0.4, 2.9], "optB88-vdW": [1.8, 1.8, -1.0, 2.2, 4.5], "RPBE": [-0.94, 0.0, 13.0, 13.1, 13.1], "log10_prefactor": 18.0}, {"step": "P(CH3)3* → P(CH3)3(g)", "times": "2", "rev-vdW-DF2": [1.46, 1.46, 1.7, 4.2, 6.0], "r²SCAN+rVV10": [1.77, 1.77, -1.5, 1.5, 3.7], "optB88-vdW": [1.51, 1.51, 1.2, 3.8, 5.6], "RPBE": [0.48, 0.48, 12.2, 12.8, 13.1], "log10_prefactor": 17.1}, {"step": "Cu* → Cu(s)", "reaction_energy_eV": {"rev-vdW-DF2": -0.81, "r²SCAN+rVV10": -0.97, "optB88-vdW": -0.76, "RPBE": -0.7}}]}]}, "competing_reactions": {"fastest_steps_of_each_reactant_and_ligand": {"Cu(P(CH3)3)(acac)*": [{"step": "Cu(P(CH3)3)(acac)* → Cu(P(CH3)3)* + acac*", "rev-vdW-DF2": [0.33, 0.37, 9.1, 9.7, 10.2], "r²SCAN+rVV10": [0.28, 0.33, 9.5, 10.1, 10.5], "optB88-vdW": [0.36, 0.37, 9.0, 9.7, 10.2], "RPBE": [0.06, 0.37, 9.0, 9.7, 10.2], "bonds_at_the_saddle": "Cu–O 2.34 Å", "log10_prefactor": 13.0}, {"step": "Cu(P(CH3)3)(acac)* → Cu(acac)* + P(CH3)3*", "values": "as above"}, {"step": "Cu(P(CH3)3)(acac)* + H* → Cu(P(CH3)3)* + Hacac*", "note": "Its top isn't a converged saddle, but is held where a learned potential's was.", "rev-vdW-DF2": [0.24, 0.9, 4.6, 6.2, 7.4], "r²SCAN+rVV10": [0.56, 1.08, 2.7, 4.6, 6.0], "optB88-vdW": [0.27, 0.95, 4.1, 5.8, 7.0], "RPBE": [-0.36, 0.87, 4.9, 6.5, 7.6], "log10_prefactor": 14.2}, {"step": "Cu(P(CH3)3)(acac)* → Cu(P(CH3)3)(acac)(g)", "rev-vdW-DF2": [1.8, 1.8, -0.5, 2.7, 4.9], "r²SCAN+rVV10": [2.34, 2.34, -6.2, -2.0, 1.0], "optB88-vdW": [2.01, 2.01, -2.7, 0.9, 3.4], "RPBE": [-0.26, 0.0, 13.0, 13.1, 13.1], "log10_prefactor": 18.6}], "NH3*": [{"step": "NH3* → NH3(g)", "rev-vdW-DF2": [0.68, 0.68, 8.7, 9.7, 10.4], "r²SCAN+rVV10": [0.82, 0.82, 7.1, 8.4, 9.3], "optB88-vdW": [0.68, 0.68, 8.6, 9.6, 10.3], "RPBE": [0.22, 0.22, 13.0, 13.1, 13.1], "log10_prefactor": 15.6}, {"step": "NH3* + N* → NH2* + NH*", "rev-vdW-DF2": [-0.7, 0.43, 8.9, 9.4, 9.7], "r²SCAN+rVV10": [-0.82, 0.46, 8.5, 9.1, 9.5], "optB88-vdW": [-0.7, 0.44, 8.8, 9.3, 9.7], "RPBE": [-0.56, 0.49, 8.2, 8.8, 9.3], "bonds_at_the_saddle": "N–H 1.20 Å, N–H 1.45 Å", "log10_prefactor": 13.2}, {"step": "NH3* + O* → NH2* + OH*", "rev-vdW-DF2": [-0.02, 0.52, 8.2, 9.1, 9.7], "r²SCAN+rVV10": [-0.14, 0.48, 8.6, 9.3, 9.9], "optB88-vdW": [-0.01, 0.5, 8.4, 9.2, 9.8], "RPBE": [0.13, 0.55, 7.8, 8.7, 9.4], "bonds_at_the_saddle": "N–H 2.49 Å, H–O 0.98 Å", "log10_prefactor": 13.6}, {"step": "NH3* → NH2* + H*", "rev-vdW-DF2": [0.54, 1.65, -2.7, -0.1, 1.8], "r²SCAN+rVV10": [0.36, 1.64, -2.7, 0.0, 1.9], "optB88-vdW": [0.57, 1.69, -3.2, -0.4, 1.5], "RPBE": [0.71, 1.77, -4.1, -1.2, 0.9], "bonds_at_the_saddle": "N–H 1.67 Å", "log10_prefactor": 14.4}], "acac*": [{"step": "acac* + NH3* → Hacac* + NH2*", "rev-vdW-DF2": [0.45, 0.81, 4.6, 5.8, 6.7], "r²SCAN+rVV10": [0.64, 0.97, 2.9, 4.5, 5.6], "optB88-vdW": [0.48, 0.82, 4.5, 5.7, 6.6], "RPBE": [0.3, 0.74, 5.4, 6.5, 7.3], "bonds_at_the_saddle": "N–H 1.46 Å, O–H 1.12 Å", "log10_prefactor": 13.0}, {"step": "acac* → CH3C(O)CHC(CH2)O* + H*", "rev-vdW-DF2": [0.44, 1.16, 1.4, 3.2, 4.5], "r²SCAN+rVV10": [0.18, 1.05, 2.5, 4.1, 5.3], "optB88-vdW": [0.57, 1.29, -0.1, 2.0, 3.5], "RPBE": [0.95, 1.57, -3.0, -0.4, 1.4], "bonds_at_the_saddle": "C–H 1.68 Å", "log10_prefactor": 13.4}, {"step": "acac* → CH3C(CH)O* + CH3CO*", "rev-vdW-DF2": [1.1, 1.28, -0.8, 1.4, 3.1], "r²SCAN+rVV10": [1.03, 1.26, -0.6, 1.6, 3.2], "optB88-vdW": [1.2, 1.38, -1.9, 0.6, 2.3], "RPBE": [1.09, 1.5, -3.2, -0.5, 1.4], "bonds_at_the_saddle": "C–C 2.19 Å", "log10_prefactor": 12.7}], "P(CH3)3*": [{"step": "P(CH3)3* → P(CH3)3(g)", "values": "as above"}, {"step": "P(CH3)3* → P(CH3)2* + CH3*", "rev-vdW-DF2": [0.85, 1.66, -4.4, -1.4, 0.7], "r²SCAN+rVV10": [0.63, 1.66, -4.4, -1.4, 0.8], "optB88-vdW": [0.95, 1.71, -4.9, -1.8, 0.4], "RPBE": [1.01, 1.84, -6.2, -2.9, -0.5], "bonds_at_the_saddle": "C–P 2.58 Å", "log10_prefactor": 13.3}]}, "the_precursor_alone": {"about": "One dose and purge of the precursor on the clean face at 400 °C, in rev-vdW-DF2's simulation.", "gases_given_off_less_taken_up_per_nm2": {"Cu(P(CH3)3)(acac)(g)": -88, "P(CH3)3(g)": 88, "Cu(acac)2(g)": 38, "CH2CO(g)": 6.7, "Hacac(g)": 5.1, "H2O(g)": 2.6, "CH3CCH(g)": 2.4}, "left_on_each_nm2": {"CH3C(C)O*": 2.9, "CH2CC*": 1.2, "O*": 1.1, "CH3CC*": 0.084, "CH3C(CH)O*": 0.054}, "one_of_its_routes": "Cu(P(CH3)3)(acac)(g) → 1/2 Cu(s) + 1/2 Cu(acac)2(g) + P(CH3)3(g)", "steps": [{"step": "Cu(P(CH3)3)(acac)(g) → Cu(P(CH3)3)(acac)*", "values": "as above"}, {"step": "Cu(P(CH3)3)(acac)* → Cu(acac)* + P(CH3)3*", "values": "as above"}, {"step": "Cu(acac)* → Cu* + acac*", "times": "1/2", "values": "as above"}, {"step": "Cu(acac)* + acac* → Cu(acac)2*", "times": "1/2", "values": "as above"}, {"step": "Cu(acac)2* → Cu(acac)2(g)", "times": "1/2", "values": "as above"}, {"step": "P(CH3)3* → P(CH3)3(g)", "values": "as above"}, {"step": "Cu* → Cu(s)", "times": "1/2", "values": "as above"}]}, "by_thermodynamics": {"about": "Each reactant's most favourable overall reaction by itself or with the film, whatever its rate, among the calculated solids and this network's gases, by rev-vdW-DF2's free energy at 300 °C.", "Cu(P(CH3)3)(acac)": {"reaction": "2 Cu(s) + Cu(P(CH3)3)(acac)(g) → Cu3P(s) + 3 C(s) + CO2(g) + 4 CH4(g)", "electronic energy, and free energy at 200, 300 and 400 °C with each gas at 1 bar, in eV": {"rev-vdW-DF2": [-2.34, -4.97, -5.47, -5.94], "r²SCAN+rVV10": [-2.42, -5.05, -5.55, -6.03], "optB88-vdW": [-2.23, -4.86, -5.36, -5.83], "RPBE": [-2.19, -4.82, -5.31, -5.79]}, "agreement": "The functionals agree on the sign at 300 °C, where they differ by up to 0.24 eV, or 4% of its mean size."}, "NH3": {"reaction": "NH3(g) → 3/2 H2(g) + 1/2 N2(g)", "electronic energy, and free energy at 200, 300 and 400 °C with each gas at 1 bar, in eV": {"rev-vdW-DF2": [0.84, -0.01, -0.12, -0.24], "r²SCAN+rVV10": [0.99, 0.14, 0.03, -0.09], "optB88-vdW": [0.77, -0.08, -0.19, -0.31], "RPBE": [0.8, -0.05, -0.16, -0.28]}, "agreement": "The functionals disagree on the sign at 300 °C, where they differ by up to 0.22 eV, or 176% of its mean size."}}, "decomposition_in_the_gas": {"method": "Single points in Gaussian bases in our DFT code, on PBE0-D3(BJ) structures, for the single steps that a search with the learned potential OrbMol-v2 found likeliest. Saddles have transition-state theory's rates, and bonds that break without one a ceiling, from rejoining at every collision. The rates are for 10 Pa of the vapour in 100 Pa of N2, and are forward ones alone, so less is lost where the products rejoin. Surfaces, chains and routes of several steps aren't counted, and can be far faster. Against 5 measured rates of silanes' and aluminium alkyls' eliminations at high pressure, the rates were off by a mean factor of 18.1 in ωB97M-V, 19.8 in PBE0-D3(BJ) and 86.0 in r²SCAN-D4. As free-energy barriers, in ωB97M-V, 8 differences between them of over 0.2 eV (0.68 on average) were 29% off, and 100% had the right sign. So ωB97M-V missed our pass mark (tenfold, with differences under 50% off and 85% right in sign). No transition metal's rate was checked, nor the slowing at low pressure. These rates aren't in the simulation.", "Cu(P(CH3)3)(acac)": {"fastest_at_400_°C": "Cu(P(CH3)3)(acac) → Cu(acac) + P(CH3)3", "log10 of a ceiling on the calculated channels' forward rate per second at 200, 300 and 400 °C": {"ωB97M-V": [-0.7, 2.6, 4.8], "PBE0-D3(BJ)": [-2.0, 1.4, 3.9], "r²SCAN-D4": [-4.5, -0.6, 2.1], "ωB97M(2)": [-3.0, 0.6, 3.1], "CCSD(T)": [-1.6, 1.8, 4.1]}}, "NH3": {"fastest_at_400_°C": "NH3 → NH2 + H", "log10 of a ceiling on the calculated channels' forward rate per second at 200, 300 and 400 °C": {"ωB97M-V": [-38.2, -29.6, -23.6], "PBE0-D3(BJ)": [-36.8, -28.6, -22.7], "r²SCAN-D4": [-36.3, -28.1, -22.3], "ωB97M(2)": [-38.4, -29.8, -23.8], "CCSD(T)": [-37.9, -29.4, -23.5]}}}}, "simulated_growth": {"about": "Simulated every 25 °C. Growth is the metal's atoms a nm² in the last cycle, and counts from 0.15. It's unlimited, as in chemical vapour deposition, if it's over 30 or if a dose of the precursor by itself still deposits over a quarter as much after 200 to 1,900 s of it, on the shared steps, which lack any traps or routes that this cycle's add. That deposit may then still be changing, by tenfold or more. What one reactant deposits otherwise is named at about that share, and etching is a net loss of the metal. Such rates assume an endless supply of gas. Self-limited growth needn't be saturated, since the cycle may clear the residues that stop a reactant by itself. A window is where growth is self-limited, the metal's share of the deposit is within 9 at.% of the film's, the precursor doesn't go on depositing with its residues, and no foreign solid is named. One is named only if it's favoured at the end of every dose (in unlimited growth, of the precursor's), among the elements and the incomplete set of compounds, nearly all binary, that were calculated. The face also has to hold over one atom a nm² of each of its foreign elements, even if only in whole ligands, so a solid may be favoured within a window too. Of several, the one that gains most for each of its atoms is named, though another may be more stable. All four functionals put every checked deposition from a halide, a carbonyl or RuO4 too far uphill, by about half of its enthalpy's mean size, so a lack of growth, or etching, may be false even where they agree.", "doubt": "The precursor's carbon has no sink in the model's main runs, so any that stays shuts the face, and limits the growth by assumption. A lack of deposition by the precursor alone, or a window's upper end, is therefore no sign that it's stable. In the other limit, if its carbon can also become graphite with no barrier, which may be too easy, the precursor alone first goes on depositing at 50 °C in rev-vdW-DF2. Only bare C atoms and chains become graphite, so any other fragments can jam the face, and delay that by over 100 K. Growth counts as self-limited at 200 and 450 to 625 °C in rev-vdW-DF2; 200 to 325 and 450 to 650 °C in r²SCAN+rVV10; 175 and 500 to 600 °C in optB88-vdW, though it's unlimited at a lower temperature. Only thresholds tell the two apart, so it may still rise in step with the dose. Whether rev-vdW-DF2 has a window rests on which adsorbates are assumed to crowd each other.", "rev-vdW-DF2": {"outcomes": {"50 to 125 °C": "unlimited growth, with solid Cu3N (which is unstable to its elements at 300 °C, and so stands for an impure film) favoured", "150 to 175 °C": "unlimited growth, with solid C favoured", "200 °C": "self-limited growth, with solid C favoured", "225 to 425 °C": "unlimited growth, with solid C favoured", "450 to 625 °C": "self-limited growth", "650 °C": "unlimited growth, with solid C favoured"}, "°C": [100, 150, 200, 250, 300, 350, 400], "Cu in a cycle": [11000, 0.37, 2.2, 360, 860, 190, 50], "Cu from the precursor alone, with no sink for its carbon": [19000, 2100, 0.0054, 0, 0.014, 0.017, 0], "Cu from the precursor alone, if its residues can form solids, and its carbon graphite, with no barrier": [19000, 2100, 0.0055, 0, 0.014, 0.017, 0], "still_changing_in_the_last_cycle": "75 to 200 °C", "C left in broken ligands by its first dose": [0.78, 3.4, 10, 17, 17, 14, 13]}, "r²SCAN+rVV10": {"outcomes": {"50 to 125 °C": "unlimited growth", "150 to 175 °C": "unlimited growth, with solid C favoured", "200 to 325 °C": "self-limited growth, with solid C favoured", "350 to 425 °C": "unlimited growth, with solid C favoured", "450 to 650 °C": "self-limited growth"}, "°C": [100, 150, 200, 250, 300, 350, 400], "Cu in a cycle": [590, 7800, 3.1, 16, 7.4, 180, 67], "Cu from the precursor alone, with no sink for its carbon": [2600, 13000, 0, 0, 0, 0.0063, 0.011], "Cu from the precursor alone, if its residues can form solids, and its carbon graphite, with no barrier": [2600, 13000, 0, 0, 0, 0.01, 0.021], "still_changing_in_the_last_cycle": "50 to 200 °C", "C left in broken ligands by its first dose": [4.6, 7.6, 13, 12, 17, 17, 16]}, "optB88-vdW": {"outcomes": {"50 to 150 °C": "unlimited growth, with solid Cu3N (which is unstable to its elements at 300 °C, and so stands for an impure film) favoured", "175 °C": "self-limited growth", "200 to 475 °C": "unlimited growth, with solid C favoured", "500 to 600 °C": "self-limited growth", "625 to 650 °C": "unlimited growth, with solid C favoured"}, "°C": [100, 150, 200, 250, 300, 350, 400], "Cu in a cycle": [56000, 200, 320, 970, 2600, 720, 140], "Cu from the precursor alone, with no sink for its carbon": [56000, 74000, 0.02, 0.01, 0.029, 0.029, 0], "the same if its residues can form solids": [56000, 74000, 0.025, 0.017, 0.029, 0.062, 0.11], "Cu from the precursor alone, if its residues can form solids, and its carbon graphite, with no barrier": [56000, 74000, 0.025, 0.017, 0.029, 0.062, 0.12], "still_changing_in_the_last_cycle": "150 to 225 °C", "C left in broken ligands by its first dose": [0.081, 0.45, 4.9, 16, 17, 15, 12]}, "RPBE": {"outcomes": {"50 to 650 °C": "no growth of Cu"}, "°C": [100, 150, 200, 250, 300, 350, 400], "Cu in a cycle": [0, 0, 0, 0, 0, 0, 0], "Cu from the precursor alone, with no sink for its carbon": [0, 0, 0, 0, 0, 0, 0], "Cu from the precursor alone, if its residues can form solids, and its carbon graphite, with no barrier": [0, 0, 0, 0, 0, 0, 0], "C left in broken ligands by its first dose": [0, 0, 0, 0, 0, 0, 0], "at_400_°C_where_the_cycles_give_no_growth": {"left_on_each_nm2": {}, "most_limiting_step": "Cu(P(CH3)3)(acac)* → Cu(P(CH3)3)* + acac*, in the dose and purge of Cu(P(CH3)3)(acac). Its barrier on the bare face is 0.37 eV. Made ten times faster both ways, it raises the growth a few cycles later from 5.8e-06 to 4.7e-05, the most of 36 tried that pile up no residue. Over the last 20 of 200 more cycles the mean growth is 4.7e-05 with that haste, and 5.8e-06 without."}}, "rev-vdW-DF2, if every adsorbate crowds every other": {"50 to 175 °C": "unlimited growth", "200 °C": "self-limited growth", "225 to 250 °C": "self-limited growth, with solid C favoured", "275 to 325 °C": "unlimited growth, with solid C favoured", "350 °C": "unlimited growth", "375 to 425 °C": "unlimited growth, with solid C favoured", "450 to 650 °C": "self-limited growth"}}, "one_simulated_cycle": {"about": "Cycle 100 of rev-vdW-DF2's simulation at 200 °C, on each nm². Only the largest amounts are given.", "doses": [{"dose": "Cu(P(CH3)3)(acac)", "gases_given_off_less_taken_up": {"Cu(P(CH3)3)(acac)(g)": -4.4, "P(CH3)3(g)": 4.4, "Cu(acac)2(g)": 2.2, "CH2CO(g)": 0.013, "NH3(g)": 0.0096}, "left_after_its_purge": {"NH*": 3.6, "CH3CC*": 3.1, "CH3C(CH)O*": 2.2, "CH3C(C)O*": 0.17, "CH2CC*": 0.092}}, {"dose": "NH3", "gases_given_off_less_taken_up": {"NH3(g)": -0.01, "CH3CCH(g)": 0.0094}, "left_after_its_purge": {"NH*": 3.6, "CH3CC*": 3.0, "CH3C(CH)O*": 2.3, "CH3C(C)O*": 0.14, "CH2CC*": 0.12}}], "atoms_still_piling_up_in_each_cycle": {"O": 0.012, "H": 0.0083}}, "simulated_window_up_to_400_°C": {"rev-vdW-DF2": "none", "r²SCAN+rVV10": "none", "optB88-vdW": "175 °C", "RPBE": "none", "agreement": "The functionals disagree on whether there is one.", "rev-vdW-DF2, if every adsorbate crowds every other": "200 °C", "what the precursor's own deposition leaves of each window if its carbon can also become graphite with no barrier": {"optB88-vdW": "175 °C"}, "self-limited growth, without the window's other conditions": {"rev-vdW-DF2": "200 °C", "r²SCAN+rVV10": "200 to 325 °C", "optB88-vdW": "175 °C", "RPBE": "none"}}}